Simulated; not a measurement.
{"formula": "Na2Np2O7", "space_group": "P2_1/c", "property": "refractive index and optical absorption", "method": {"name": "r²SCAN by independent particles, moved to HSE06's gap, without excitons, local fields, phonons or spin–orbit coupling", "program": "dft", "known_error": "We have no test on magnets, and in our tests on 54 other crystals with direct gaps over 1.2 eV, it missed the refractive index measured below the gap by 3% on average."}, "notes": ["Spin–orbit coupling, which is left out, splits a partly filled f shell, and may change the gap and this spectrum markedly.", "The onsets share the error of HSE06's gap. We have no test on such magnets, and in our tests on four magnetic dioxides of actinides HSE06 missed the measured gap by 0.3 eV on average.", "The remaining notes are on the crystal's structure and ground state.", "A partly filled 5f shell has several states in r²SCAN, and a calculation can end in one that is up to 0.1 eV per atom above the lowest, with another gap and another ranking of the magnetic orders.", "The ground state's moments on neptunium are the spins alone, without the orbital moments that spin–orbit coupling brings. The real moments on neptunium, and their order, may be quite different, or they may vanish.", "r²SCAN puts the filled 5f levels of neptunium too high and the empty ones too low, so the real gap may be much wider than r²SCAN's, as it was by 1.5 to 2 eV in our tests of three dioxides.", "With spin–orbit coupling a gap in r²SCAN is usually too narrow, so it needn't be nearer the real one than the gap without.", "r²SCAN can choose the wrong magnetic order, or give one to a crystal that really has none."], "caution": "Some of these results are doubtful; see the notes after them.", "values": {"refractive_index_at_long_wavelengths": 1.97, "electronic_permittivity": 3.89, "refractive_index_at_589_nm": 2.03, "refractive_index_at_589_nm_by_polarisation": {"along b": 2.01, "nearly perpendicular to the ab plane": 2.04, "at 3° from a": 2.04}, "birefringence_at_long_wavelengths": 0.066, "birefringence_at_589_nm": 0.036, "abbe_number": 24, "onset_of_direct_absorption_at_1_per_μm_eV": 3.63, "onset_above_band_gap_eV": 0.42, "onset_of_direct_absorption_at_10_per_μm_eV": 4.52, "direct_absorption_at_589_nm_per_μm": 0, "efficiency_of_an_ideal_solar_cell_0.5_μm_thick_by_direct_absorption_percent": 0.9}, "structure": {"cell": {"a": 6.31, "b": 7.831, "c": 6.897, "beta": 111.71}, "sites": [["Na", "4e", 0.4969, 0.1211, 0.7621], ["Np", "4e", 0.0032, 0.1224, 0.2757], ["O", "2a", 0, 0, 0], ["O", "4e", 0.0249, 0.1385, 0.6145], ["O", "4e", 0.3111, 0.6354, 0.3285], ["O", "4e", 0.315, 0.1147, 0.3802]], "relaxed_in": "r²SCAN", "starting_structure": "a guess, made by putting other elements into another crystal's structure, and relaxing or resizing it with learned potentials"}, "ground_state": {"method": "r²SCAN", "program": "dft", "energy_above_hull_meV_per_atom": 0, "magnetic_order": "antiferromagnetic"}, "notes_on_the_results": {"notes": ["Every transition is moved up by 2.10 eV, which makes the least direct gap 3.22 eV, as in HSE06. That is also its band gap.", "The transition across r²SCAN's least direct gap, at Γ, is forbidden or nearly so: its Kane energy 2|p|²/m is under 0.01 eV. The first transition at that point whose mean Kane energy is 1 eV or more lies 1.49 eV higher.", "Direct absorption that is under 1 per μm, but can still matter in a thick piece, begins at the least direct gap of 3.22 eV.", "Some polarisation reaches 1 per μm at 3.61 eV, and at 4.77 eV all of them do, a spread of 1.16 eV. The first polarisation lies along c and the last perpendicular to the bc plane, 87° apart. In between, the strongest absorption falls back to 1.1 per μm, at 3.98 eV.", "Up to 10 eV, the mean ε₂, smoothed by 0.1 eV, has 5 peaks, of which the lowest in energy and the most prominent are 0.28 at 3.8 eV, 3.6 at 4.9 eV, 3.8 at 5.5 eV and 3.4 at 8.9 eV.", "The shift exceeds the gap that it corrects, so the strength of the absorption near the edge is uncertain. Where that absorption is strong, the index is uncertain too, even at long wavelengths. In a magnet one shift for all transitions is crude, and those within an ion's own shell, which colour many such crystals, are missing. With Np, spin–orbit coupling could lower the edge by anything from almost nothing to about 1.2 eV, and no value from this spectrum is corrected for that. If p, d or f levels of Np form a band edge, spin–orbit coupling mixes them, which can brighten a weak or forbidden transition, though not one that parity forbids, and can shrink the spread between polarisations. r²SCAN misplaces the f levels of Np, so the transitions from or to them are unreliable."]}, "run_times": {"this_property": ["HSE06 single point with band energies, 2 runs (22 atoms, 24 k-points, bands at 4 k-points, spin-polarised): 6.8 to 10 min each on 16 vCPUs (Intel Xeon).", "PBEsol+U single point, 2 runs (22 atoms, 8 k-points, spin-polarised): 47 to 55 s each on 4 vCPUs (Intel Xeon).", "PBEsol+U search for the lowest filling of the orbitals (22 atoms, 8 k-points, spin-polarised, light settings): 2.9 min on 4 vCPUs (Intel Xeon).", "r²SCAN single point with independent-particle optics, 2 runs (22 atoms, 120 k-points, spin-polarised): 64 s (1 k-point for the optics, 77 empty bands) and 22 min (116 empty bands, k·p interpolation between the k-points) on 16 vCPUs.", "Together these used 11 vCPU-hours."]}}